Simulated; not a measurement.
{"material": "amorphous SiO₂/largely crystalline HfO₂ with an oxide layer of 75% Ce and 25% Lu", "family": "dipole layers between amorphous silica and largely crystalline hafnia", "design": {"dopant": "Lu", "codopant": "Ce", "share": 75}, "added_cations_1e14_per_cm2": {"Ce": 5.44, "Lu": 1.81}, "method": "Learned potentials made this structure. NEP89 quenched the two films, and PET-MAD relaxed them, and then, with every mass set to 25 u, melted the middle of the stack at 5000 K, held it at 3200 K for 4.5 ps, cooled it to 1400 K in 9 ps and then to 100 K, and relaxed it. r²SCAN at 500 eV (PAW, Γ point, dipole correction) then relaxed it for up to 12 steps, towards 0.12 eV/Å. Atoms tagged 0 stayed where the potentials put them, and those tagged 2 moved as one body. The undoped stacks' and crystalline oxides' values were calculated beforehand in the DFT code, with the same PAW files. A threshold shift is the vacuum step of a blank, which is the same stack with a layer of HfO₂, less this stack's.", "check_against_measurements": "This method missed its check: for six elements, differences between mean shifts were 0.32 V off, where 0.25 was allowed and predicting no change gives 0.44. That supports a large change's direction, and not its size. The other quantities are unchecked. No measured shift was compared for Ce. No measured shift was compared for Lu.", "limits": "There is no silicon channel, gate metal or fixed charge, and the layer was put at the interface by hand. The potentials have no explicit long-range electrostatics. PET-MAD's energies favour large dipoles more than r²SCAN's do, so it probably exaggerates differences between layers. The slab's free faces can set its gap. The melt's height is fixed by an assumed volume for each oxide, which the added thickness mostly repeats.", "note": "This is one small glass. Its step scatters from glass to glass by 0.6 to 1.2 V, depending on the layer, so only the mean of many is a prediction. A state's shares are as the DFT code divides it among the atoms, and another division would give other shares.", "zero_of_the_shifts": "The blank only adds HfO₂ to HfO₂, which should shift nothing, yet its vacuum step lies 0.26 ± 0.05 V from that of the stack with no layer, for an unknown cause. So the zero of these shifts is unsure by about that much, and those from the blank were mostly more negative than the measured ones.", "threshold_shift_of_all_cells_V": {"mean": -0.427, "standard_error": 0.062, "cells": 127, "mean_from_the_stack_with_no_layer": -0.159}, "r2SCAN": {"vacuum_step_hafnia_less_silica_eV": -0.295, "slab_gap_eV": 0.715, "highest_filled_state_shares": {"O": 0.95, "Si": 0.0, "Hf": 0.04, "Ce": 0.0, "Lu": 0.0}, "lowest_empty_state_shares": {"O": 0.03, "Si": 0.0, "Hf": 0.0, "Ce": 0.97, "Lu": 0.0}, "threshold_shift_V": -1.043, "largest_force_left_eV_per_angstrom": 0.109, "dopants": {"Ce": {"effective_coordination_number": 4.96, "oxygen_bond_angstrom": 2.218, "share_of_its_oxygens_on_Si": 0.58, "share_of_its_oxygens_on_Hf": 0.33}, "Lu": {"effective_coordination_number": 6.02, "oxygen_bond_angstrom": 2.212, "share_of_its_oxygens_on_Si": 0.18, "share_of_its_oxygens_on_Hf": 0.64}}, "Si_O_Si_bridges": 40, "oxygens_on_one_Si": 16, "O_O_bonds": 0}, "structure_from_the_learned_potentials": {"cell_angstrom": [10.5, 10.5, 30.0], "elements": "O Si O O O O Si O O O Si O O O Si O O Si O Si O Si O O O Si O Si Si O Si Si O O O O Si O O O O O Si O O O O O Si Si Si Si O O O O O O O O Si O O Si Si Si O O Si O Si O Hf O O O Hf Hf Hf O O O Hf Hf O O O Hf Hf O O Hf O O O O Hf O O Hf Hf Hf O O O O O O Hf O Hf O O O O O Hf O Hf Hf O Hf O Hf O O O O O O Hf O Hf O O O O O Hf Hf O O O O O O O O Ce Lu O O O Lu O O O O Ce Ce Ce Ce O O Ce O O", "tags": "10101111011001011011101010001011110111000010000100101010010000010110110022222221112212211212111112211222112221112121212121212121221122121211121111111111111111111111111", "positions_angstrom": [[7.842, 10.118, 16.319], [9.276, 6.598, 9.103], [2.218, 8.532, 11.171], [2.996, 5.014, 5.386], [3.21, 0.204, 14.419], [0.776, 6.517, 11.877], [10.21, 1.79, 11.938], [7.483, 10.208, 11.294], [1.563, 6.036, 7.117], [8.966, 6.129, 10.625], [1.934, 7.544, 12.413], [9.256, 2.443, 7.67], [2.486, 1.594, 9.11], [1.679, 10.303, 16.692], [8.118, 1.306, 7.559], [6.6, 2.103, 11.452], [1.222, 4.325, 14.055], [5.619, 5.34, 8.657], [4.089, 10.138, 11.86], [3.67, 9.083, 10.711], [7.089, 6.645, 18.916], [3.418, 9.474, 7.64], [5.667, 5.86, 12.749], [8.483, 7.932, 8.584], [4.758, 8.594, 13.955], [4.455, 5.193, 6.089], [5.246, 6.572, 5.726], [1.819, 4.564, 6.453], [4.384, 10.09, 13.478], [4.248, 5.209, 7.746], [5.712, 6.743, 11.373], [1.773, 2.87, 9.912], [3.522, 2.886, 16.441], [10.428, 0.469, 12.801], [0.328, 7.123, 9.049], [6.576, 2.9, 13.967], [7.907, 8.934, 12.202], [2.77, 3.994, 10.502], [0.644, 3.569, 8.957], [4.739, 2.2, 7.803], [10.146, 8.079, 6.675], [4.772, 8.794, 7.064], [9.714, 6.904, 11.854], [6.522, 4.073, 8.138], [7.016, 1.912, 6.525], [3.622, 9.763, 9.242], [6.17, 6.789, 8.184], [4.302, 2.615, 12.667], [5.922, 2.996, 7.047], [5.887, 7.631, 6.811], [7.605, 1.161, 10.582], [8.675, 8.676, 7.159], [4.62, 7.767, 10.76], [8.685, 10.321, 7.208], [1.108, 2.257, 11.274], [0.257, 4.085, 6.35], [2.465, 3.141, 6.974], [9.138, 6.379, 13.276], [2.119, 8.528, 7.493], [7.323, 1.287, 8.974], [10.026, 3.853, 7.804], [3.101, 0.407, 6.907], [5.366, 3.873, 5.787], [5.77, 2.002, 12.86], [0.922, 7.451, 7.556], [8.273, 8.84, 15.434], [6.991, 1.511, 19.427], [9.201, 5.213, 8.204], [10.465, 3.339, 14.381], [5.707, 5.495, 10.267], [3.167, 1.871, 7.655], [7.318, 8.254, 6.321], [9.635, 2.442, 23.085], [8.28, 9.446, 24.545], [3.03, 5.942, 24.555], [8.28, 5.942, 24.546], [9.648, 5.941, 23.078], [6.979, 4.19, 24.184], [9.648, 9.443, 23.076], [9.218, 5.946, 20.899], [7.658, 7.486, 16.078], [2.207, 6.268, 15.878], [1.733, 7.692, 24.185], [6.985, 7.693, 24.176], [7.239, 9.47, 19.566], [8.222, 0.706, 22.595], [5.83, 2.444, 24.613], [7.899, 5.72, 17.218], [5.208, 5.871, 19.095], [2.972, 4.184, 22.604], [3.975, 1.092, 18.816], [1.726, 0.694, 24.192], [9.501, 7.715, 18.925], [4.036, 9.481, 21.046], [5.789, 1.674, 17.112], [1.482, 4.546, 18.421], [2.597, 4.164, 20.486], [0.578, 2.442, 24.614], [5.501, 4.19, 22.8], [2.911, 7.831, 20.375], [2.88, 4.66, 17.006], [4.396, 5.942, 23.082], [0.252, 4.19, 22.802], [5.84, 5.947, 24.605], [9.677, 0.454, 18.761], [9.032, 4.669, 18.675], [2.984, 7.694, 22.6], [5.5, 0.696, 22.8], [4.384, 2.444, 23.091], [9.227, 2.465, 20.932], [5.4, 2.651, 19.097], [4.334, 2.469, 20.944], [5.841, 9.441, 24.606], [7.88, 9.063, 13.821], [5.511, 7.694, 22.788], [3.929, 4.185, 18.876], [6.979, 0.695, 24.184], [9.97, 6.142, 16.93], [4.395, 9.444, 23.084], [2.953, 0.782, 20.506], [3.022, 2.445, 24.573], [8.177, 7.866, 20.346], [8.223, 4.183, 22.596], [8.259, 4.153, 20.45], [0.589, 5.946, 24.609], [9.414, 9.376, 21.011], [3.029, 9.445, 24.556], [1.762, 9.704, 19.99], [0.252, 0.697, 22.801], [2.971, 0.706, 22.606], [0.203, 5.986, 19.096], [4.318, 7.607, 19.082], [1.727, 4.189, 24.191], [8.272, 2.444, 24.564], [1.741, 2.396, 20.498], [0.262, 7.693, 22.792], [4.099, 4.694, 14.667], [8.235, 7.694, 22.591], [8.542, 0.619, 20.345], [6.546, 10.379, 17.766], [5.031, 9.567, 16.973], [0.588, 9.44, 24.608], [6.82, 5.236, 15.309], [4.546, 5.842, 17.047], [6.335, 4.228, 20.201], [4.138, 5.885, 20.924], [3.112, 6.543, 12.89], [9.681, 3.015, 12.924], [0.436, 9.364, 18.308], [5.597, 3.449, 15.885], [9.928, 8.767, 15.559], [9.419, 8.485, 11.75], [1.376, 8.288, 13.733], [3.68, 0.675, 16.692], [6.47, 4.229, 17.691], [1.566, 7.5, 18.696], [0.424, 1.983, 15.082], [9.125, 1.679, 10.751], [0.32, 6.494, 15.104], [0.914, 10.387, 14.649], [4.653, 6.707, 14.917], [7.696, 4.724, 13.477], [6.991, 7.705, 11.656], [5.692, 0.559, 13.582], [3.057, 4.308, 12.652], [1.494, 5.868, 20.685], [9.336, 4.302, 15.064]]}, "structure_after_r2SCAN": {"cell_angstrom": [10.5, 10.5, 30.0], "elements": "O Si O O O O Si O O O Si O O O Si O O Si O Si O Si O O O Si O Si Si O Si Si O O O O Si O O O O O Si O O O O O Si Si Si Si O O O O O O O O Si O O Si Si Si O O Si O Si O Hf O O O Hf Hf Hf O O O Hf Hf O O O Hf Hf O O Hf O O O O Hf O O Hf Hf Hf O O O O O O Hf O Hf O O O O O Hf O Hf Hf O Hf O Hf O O O O O O Hf O Hf O O O O O Hf Hf O O O O O O O O Ce Lu O O O Lu O O O O Ce Ce Ce Ce O O Ce O O", "tags": "10101111011001011011101010001011110111000010000100101010010000010110110022222221112212211212111112211222112221112121212121212121221122121211121111111111111111111111111", "positions_angstrom": [[7.653, 10.09, 16.153], [9.276, 6.598, 9.103], [2.113, 8.417, 11.069], [2.996, 5.014, 5.386], [3.027, 0.244, 14.304], [0.675, 6.394, 11.895], [10.179, 1.878, 11.88], [7.572, 10.268, 11.233], [1.563, 6.036, 7.117], [8.911, 6.09, 10.593], [1.853, 7.454, 12.336], [9.256, 2.443, 7.67], [2.486, 1.594, 9.11], [1.42, 10.227, 16.531], [8.118, 1.306, 7.559], [6.61, 2.129, 11.446], [1.039, 4.248, 14.283], [5.619, 5.34, 8.657], [3.887, 10.134, 11.797], [3.564, 9.034, 10.674], [6.745, 6.606, 18.768], [3.418, 9.474, 7.64], [5.729, 6.03, 12.74], [8.483, 7.932, 8.584], [4.545, 8.6, 13.857], [4.455, 5.193, 6.089], [5.246, 6.572, 5.726], [1.819, 4.564, 6.453], [4.209, 10.105, 13.397], [4.248, 5.209, 7.746], [5.695, 6.789, 11.302], [1.793, 2.894, 9.884], [3.216, 2.858, 16.199], [10.362, 0.499, 12.645], [0.328, 7.123, 9.049], [6.387, 2.868, 13.929], [7.882, 8.936, 12.075], [2.786, 4.03, 10.442], [0.644, 3.569, 8.957], [4.739, 2.2, 7.803], [10.146, 8.079, 6.675], [4.772, 8.794, 7.064], [9.625, 6.841, 11.841], [6.522, 4.073, 8.138], [7.016, 1.912, 6.525], [3.622, 9.763, 9.242], [6.17, 6.789, 8.184], [4.208, 2.578, 12.454], [5.922, 2.996, 7.047], [5.887, 7.631, 6.811], [7.631, 1.224, 10.559], [8.675, 8.676, 7.159], [4.535, 7.74, 10.724], [8.685, 10.321, 7.208], [1.113, 2.392, 11.3], [0.257, 4.085, 6.35], [2.465, 3.141, 6.974], [8.997, 6.332, 13.236], [2.119, 8.528, 7.493], [7.323, 1.287, 8.974], [10.026, 3.853, 7.804], [3.101, 0.407, 6.907], [5.366, 3.873, 5.787], [5.655, 1.978, 12.772], [0.922, 7.451, 7.556], [8.069, 8.802, 15.285], [6.605, 1.44, 19.276], [9.201, 5.213, 8.204], [10.223, 3.288, 14.437], [5.705, 5.492, 10.266], [3.167, 1.871, 7.655], [7.318, 8.254, 6.321], [9.264, 2.434, 22.86], [7.909, 9.438, 24.321], [2.658, 5.934, 24.33], [7.908, 5.934, 24.322], [9.276, 5.933, 22.853], [6.607, 4.182, 23.96], [9.276, 9.435, 22.852], [8.893, 5.942, 20.688], [7.414, 7.471, 15.917], [2.137, 6.289, 15.675], [1.362, 7.684, 23.96], [6.613, 7.685, 23.952], [6.912, 9.436, 19.348], [7.85, 0.698, 22.37], [5.459, 2.436, 24.388], [7.64, 5.711, 17.098], [4.88, 5.821, 18.906], [2.6, 4.177, 22.379], [3.61, 1.105, 18.631], [1.354, 0.686, 23.968], [9.114, 7.654, 18.677], [3.686, 9.451, 20.794], [5.489, 1.666, 16.944], [1.15, 4.536, 18.193], [2.266, 4.113, 20.291], [0.206, 2.434, 24.39], [5.129, 4.182, 22.576], [2.579, 7.806, 20.137], [2.559, 4.586, 16.819], [4.024, 5.935, 22.858], [-0.12, 4.182, 22.577], [5.468, 5.94, 24.38], [9.275, 0.486, 18.535], [8.755, 4.661, 18.487], [2.612, 7.686, 22.376], [5.128, 0.688, 22.576], [4.012, 2.436, 22.867], [8.857, 2.464, 20.706], [5.065, 2.613, 18.958], [3.948, 2.479, 20.737], [5.469, 9.433, 24.382], [7.72, 9.037, 13.679], [5.139, 7.686, 22.564], [3.593, 4.151, 18.65], [6.607, 0.687, 23.959], [9.742, 6.143, 16.749], [4.023, 9.436, 22.86], [2.575, 0.752, 20.302], [2.65, 2.437, 24.348], [7.827, 7.847, 20.148], [7.851, 4.175, 22.371], [7.909, 4.156, 20.248], [0.217, 5.938, 24.384], [9.086, 9.358, 20.759], [2.658, 9.437, 24.332], [1.385, 9.703, 19.786], [-0.12, 0.689, 22.577], [2.599, 0.698, 22.381], [-0.105, 5.977, 18.931], [3.9, 7.502, 18.754], [1.355, 4.182, 23.966], [7.9, 2.436, 24.339], [1.373, 2.383, 20.27], [-0.109, 7.685, 22.567], [3.992, 4.603, 14.35], [7.864, 7.687, 22.366], [8.191, 0.611, 20.164], [6.317, 10.387, 17.57], [4.808, 9.561, 16.784], [0.216, 9.432, 24.383], [6.605, 5.218, 15.218], [4.35, 5.647, 16.781], [5.979, 4.192, 20.043], [3.823, 5.891, 20.703], [3.036, 6.445, 12.767], [9.608, 3.058, 12.882], [0.023, 9.366, 18.152], [5.333, 3.468, 15.79], [9.723, 8.712, 15.39], [9.407, 8.433, 11.726], [1.301, 8.22, 13.647], [3.418, 0.644, 16.552], [6.238, 4.198, 17.583], [1.19, 7.518, 18.504], [0.069, 1.881, 15.089], [9.128, 1.825, 10.664], [0.172, 6.511, 15.01], [0.72, 10.341, 14.53], [4.418, 6.699, 14.797], [7.504, 4.694, 13.435], [6.963, 7.785, 11.404], [5.556, 0.524, 13.462], [2.814, 4.17, 12.634], [1.189, 5.846, 20.479], [9.036, 4.227, 15.035]]}, "run_times": ["melt and quench of 2 cells with the learned potential PET-MAD, 64 runs (167 atoms): 2,022 to 11,481 s each on 4 vCPUs (AMD EPYC, Intel Xeon).", "r²SCAN relaxation, 128 runs (167 atoms): 419 to 11,751 s each on 16 vCPUs (AMD EPYC, Intel Xeon).", "HSE06 single point, 4 runs (167 atoms): 603 to 1,278 s each on 16 vCPUs (AMD EPYC, Intel Xeon)."]}